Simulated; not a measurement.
{"formula": "SiSeS", "space_group": "Ima2", "property": "lattice thermal conductivity", "of": {"temperature_K": 300}, "method": {"name": "the phonons' Boltzmann equation by relaxation times, with three-phonon and isotope scattering, and wave-like tunnelling between branches, on forces from r²SCAN+rVV10", "program": "The DFT code and phono3py 4.13, with our own scripts for the force constants", "known_error": "In our tests near 300 K, some in PBEsol, crystals that were too anharmonic for this method or had imaginary modes came out at 0.3 to 4 times the measured value."}, "notes": ["Se and S are ordered here on sites with like surroundings, over which a real sample may mix them at random. The conductivity is the ordered model's. Scattering by disorder is left out, so the disordered alloy's may be several times lower, above all where it mixes unlike masses.", "Wavevectors q are in the reciprocal axes of the conventional cell.", "The remaining notes are on the crystal's structure and ground state.", "The gap in r²SCAN+rVV10 is typically 20 to 30% too narrow, by our tests."], "caution": "Some of these results are doubtful; see the notes after them.", "structure": {"cell": {"a": 5.67, "b": 9.736, "c": 5.747}, "sites": [["Si", "4a", 0, 0, 0], ["Se", "4b", 0.25, 0.1278, 0.2209], ["S", "4b", 0.25, 0.6118, 0.2947]], "relaxed_in": "r²SCAN+rVV10", "starting_structure": "a calculated one from the Open Quantum Materials Database"}, "values": {"conductivity_W_per_m_K": null}, "ground_state": {"method": "r²SCAN+rVV10", "program": "dft", "energy_above_hull_meV_per_atom": 18, "magnetic_order": "none"}, "notes_on_the_results": {"notes": ["The conductivity isn't settled, since the fitted force constants give imaginary phonons, among them a long sound wave of 2i cm⁻¹ at q = (0, 0, 1/9) (in the Brillouin zone of Ima2), moving the atoms mostly along a, with 57% of its kinetic energy on Se, 23% on S and 20% on Si, which may be the fit's error or a real instability.", "With the imaginary modes simply left out, phono3py gives 6.2 W/(m K) at 300 K, as a mean over directions, with principal values from 0.81 to 17. That is by relaxation times and tunnelling, and without four-phonon scattering. It may be far off, and counts as no value. In our test in DFT, five real crystals with modes of up to 110i cm⁻¹ came out at 0.3 to 1.9 times their measured conductivities.", "A separate calculation of its harmonic spectrum, by frozen waves, found no imaginary mode at its own wavevectors."]}, "run_times": {"this_property": ["Drawing of randomly displaced supercells: 1 s on 4 vCPUs (AMD EPYC).", "r²SCAN+rVV10 single point, 94 runs: from 5 s (30 atoms, 9 k-points) to 13 s (30 atoms, 16 k-points) on 16 vCPUs (AMD EPYC), summing to 14 min.", "r²SCAN+rVV10 single point, 154 runs: from 11 s (18 atoms, 12 k-points) to 22 s (24 atoms, 12 k-points) on 4 vCPUs (AMD EPYC), summing to 43 min.", "r²SCAN DFPT permittivity and Born charges with their ground state (6 atoms, 5×5×5 k-mesh, further k-points of its own for the field's response): 11 s on 16 vCPUs (AMD EPYC).", "phono3py, harmonic phonons, after a fit of force constants to given forces (6 atoms, 2,366 q-points): 57 s on 16 vCPUs (AMD EPYC).", "phono3py, phonon Boltzmann transport by relaxation times with three-phonon scattering, after a fit of force constants to given forces (6 atoms, 2,366 q-points): 5.3 min on 16 vCPUs (AMD EPYC).", "Together these used 8.2 vCPU-hours."]}}